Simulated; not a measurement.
{"formula": "AuBi", "space_group": "Fm-3m", "property": "orbital make-up of the electronic states", "method": {"name": "r²SCAN+rVV10, with Löwdin's projections of the states", "program": "our DFT code", "known_error": "In our tests on 61 crystals, our DFT code and VASP agreed within 0.05 eV on a centre and 1 point on a share nine times in ten, but another choice of orbitals often changes a share by 10 to 60% of itself, and typically moves a centre by 0.1 eV, or by 0.3 for an early metal's d and 0.7 for a metal's p."}, "notes": ["Our DFT code projects the states on free atoms' orbitals, made orthogonal by Löwdin's method, and our own script averages over energy, so counts and shares are approximate.", "A shell's centre is the mean energy of the middle 80% of its filled states, over all its element's atoms, and its marks are the means around their 10% and 90% points. Its count includes its share of the bonds, so a formally empty shell has one too.", "Energies are from the Fermi level, and states are counted down to −12 eV, or −17 for Bi 6s and Bi 6p. A shell may have gaps between its marks, so its centre is a mean and needn't be a level. Weight in a distant band can pull a mark far out, and the centre too.", "Densities of states are of both spins, and are converged to about 5%, except beside narrow peaks and in dips. Those at the Fermi level are averaged over about 0.1 eV, so beside a steep edge they take in its tail.", "The rest of the states lies in shells that aren't named, such as most elements' outer s, or in no orbital, as between the atoms. Most metals' empty p shells aren't projected on, so their neighbours' counts and shares take in part of that weight.", "These states are calculated without spin–orbit coupling, which would split Au 5d and Bi 6p."], "values": {"filled_shells": {"Au 5d": {"electrons_per_atom": 9.6, "centre_eV": -4.71, "lower_mark_eV": -5.6, "upper_mark_eV": -3.6}, "Bi 6s": {"electrons_per_atom": 1.9, "centre_eV": -11.06, "lower_mark_eV": -12.3, "upper_mark_eV": -4.6}, "Bi 6p": {"electrons_per_atom": 3.3, "centre_eV": -3.32, "lower_mark_eV": -6.1, "upper_mark_eV": -0.5}}, "states_at_the_fermi_level_per_eV_per_atom": 0.46, "mean_states_per_eV_per_atom_in_ranges_from_the_fermi_level": {"−1.5 to 0 eV": 0.46, "−0.3 to 0 eV": 0.47, "0 to 0.3 eV": 0.47, "0 to 1.5 eV": 0.47}, "shares_at_the_fermi_level_percent": {"Bi 6p": 73, "Au 5d": 12, "Bi 6s": 2, "the rest": 13}, "states_at_the_fermi_level_per_eV_per_atom_of_its_element": {"Au 5d": 0.11, "Bi 6s": 0.018, "Bi 6p": 0.68}}, "structure": {"cell": {"a": 5.849}, "sites": [["Au", "4a", 0, 0, 0], ["Bi", "4b", 0.5, 0.5, 0.5]], "relaxed_in": "r²SCAN+rVV10", "starting_structure": "a calculated one from the Alexandria database"}, "ground_state": {"method": "r²SCAN+rVV10", "program": "our DFT code", "energy_above_hull_meV_per_atom": 34, "magnetic_order": "none"}, "notes_on_the_results": {"notes": ["Within 1.5 eV of the Fermi level the density of states, per eV and atom and averaged over about 0.1 eV, is highest (0.49) at +0.95 eV. Within 1.5 eV of the Fermi level it is lowest (0.42) at the upper end of that range.", "The remaining notes are on the crystal's structure and ground state.", "The crystal lies 34 meV per atom above another structure of this formula, one from Alexandria in space group P6_3/mmc."]}, "run_times": {"this_property": ["Our DFT code, r²SCAN+rVV10 single point with density of states (2 atoms, 11×11×11 k-mesh, 19×19×19 k-mesh for the density of states): 13 s on 4 vCPUs (Intel Xeon)."]}}